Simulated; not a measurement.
{"formula": "BaCaAu2In2", "space_group": "P-3m1", "property": "surface energy and work function", "of": {"face": "(0 0 0 1)", "terminations": ["AuIn, with Ca at 1.56 Å beneath it as cut", "Ba, with AuIn at 2.46 Å beneath it as cut"]}, "method": {"name": "r²SCAN on a slab", "program": "dft", "known_error": "In our r²SCAN tests, work functions were 0.2 eV too low on average and up to 0.7 (37 faces of 16 crystals), and five elements' mean surface energies within 21% of measurement; compounds' are untested."}, "notes": ["The surface stress is rough: in our test on one face of a metal, it went from 0.8 to 1.9 N/m with the mesh and the thickness.", "The cut breaks 14.6 Ba–Au (3.75 Å), 14.6 Ba–In (3.72 Å) and 4.9 Ba–Ca (4.02 Å) bonds per nm², for the two new faces together.", "The slab's two sides differ, so its energy and stress are their means, and any pair of numbers is in the order of the terminations.", "The slab is bare and stoichiometric. A learned potential (PET-OMat) chose its cut and starting positions, from which r²SCAN relaxed it, with its middle held. A reconstruction may have been missed, and no other thickness was tried.", "The values leave out spin–orbit coupling."], "values": {"mean_surface_energy_J_per_m2": 0.68, "work_function_eV": [4.18, 2.59], "mean_tensile_surface_stress_averaged_over_directions_N_per_m": 0.3, "outer_atoms_move_out_from_slab_middle_A": [{"In": 0.2, "Au": -0.19}, {"Ba": -0.23}]}, "structure": {"cell": {"a": 4.871, "c": 8.042}, "sites": [["Ba", "1a", 0, 0, 0], ["Ca", "1b", 0, 0, 0.5], ["Au", "2d", "1/3", "2/3", 0.3081], ["In", "2d", "1/3", "2/3", 0.6966]], "relaxed_in": "r²SCAN", "starting_structure": "a calculated one from the Alexandria database", "slab": {"atoms": 12, "thickness_A": 16.1, "surface_cell": {"a": 4.87, "b": 4.87, "gamma": 120.0}}}, "ground_state": {"method": "r²SCAN", "program": "dft", "energy_above_hull_meV_per_atom": 24, "magnetic_order": "none"}, "notes_on_the_results": {"notes": ["Another cut of this face gives 0.68 J/m²."]}, "run_times": {"this_property": ["The learned potential PET-OMat, first guess at the structure, which DFT may not use (6 atoms): 8 s on 4 vCPUs (AMD EPYC).", "The learned potential PET-OMat, screening and relaxations of candidate slabs, 3 runs (at most 112 atoms): from 46 s (1 face) to 3.3 min (12 faces) on 16 vCPUs (AMD EPYC), summing to 5.3 min.", "r²SCAN relaxation in a fixed cell, 7 runs (cell with vacuum): from 25 s (12 atoms, 64 k-points, 4 steps) to 5.7 min (48 atoms, 24 k-points, 5 steps) on 16 vCPUs (Intel Xeon), summing to 18 min.", "r²SCAN single point, 4 runs: from 45 s (6 atoms, 1,296 k-points) to 2.4 min (6 atoms, 1,344 k-points) on 4 vCPUs (Intel Xeon), summing to 6.5 min.", "r²SCAN single point, 10 runs: from 61 s (24 atoms, 84 k-points, cell with vacuum) to 5.1 min (48 atoms, 48 k-points, cell with vacuum) on 16 vCPUs (Intel Xeon), summing to 21 min.", "Together these used 12 vCPU-hours.", "These runs were for 7 cuts of its faces together."]}}